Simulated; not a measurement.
{"formula": "Na4NiF6", "space_group": "R-3c", "property": "orbital make-up of the electronic states", "method": {"name": "r²SCAN+U (U = 2.4 eV on Ni), with Löwdin's projections of the states", "program": "our DFT code", "known_error": "In our tests on eleven compounds of Cr to Ni, VASP's U, which acts on other orbitals than our DFT code's, gave the d states 1 to 9 points more of the valence edge, in one made the lowest empty state another band's, and moved the d states' centre up by up to 0.4 eV and the anion's p down by up to 0.6 in the five where those were compared, while another choice of orbitals often changes a share by 10 to 60% of itself."}, "notes": ["Our DFT code projects the states on free atoms' orbitals, made orthogonal by Löwdin's method, and our own script averages over energy, so counts and shares are approximate.", "A shell's centre is the mean energy of the middle 80% of its filled states, over all its element's atoms, and its marks are the means around their 10% and 90% points. Its count includes its share of the bonds, so a formally empty shell has one too.", "What a shell has below the lowest energy that is counted, as in the 2s bands of N, O and F, is left out, so its count can be short.", "Energies are from the valence-band top, and states are counted down to −12 eV. A shell may have gaps between its marks, so its centre is a mean and needn't be a level. Weight in a distant band can pull a mark far out, and the centre too.", "The U lowers the filled states of the shell that it acts on and raises the empty ones, so these figures depend on its size.", "The shares of the highest filled and the lowest empty state are means over any states that are degenerate with them. Those within 0.3 eV can differ, since a flatter band nearby can outweigh that state.", "The rest of the states lies in shells that aren't named, such as most elements' outer s, or in no orbital, as between the atoms. Most metals' empty p shells aren't projected on, so their neighbours' counts and shares take in part of that weight.", "The remaining notes are on the crystal's structure and ground state.", "In our tests on five chlorides and bromides, the gap in r²SCAN with a U was up to 1.5 eV too narrow. We have tested no fluoride, whose gap may be several eV too narrow.", "r²SCAN+U can choose the wrong magnetic order, or give one to a crystal that really has none."], "caution": "The crystal's structure or ground state is in some doubt; see the notes after the results.", "values": {"filled_shells": {"Ni 3d": {"electrons_per_atom": 8.2, "centre_eV": -1.57, "lower_mark_eV": -4.5, "upper_mark_eV": -0.1}, "F 2p": {"electrons_per_atom": 5.8, "centre_eV": -2.54, "lower_mark_eV": -3.9, "upper_mark_eV": -1.3}}, "shares_within_0.3_eV_of_the_valence_band_top_percent": {"Ni 3d": 64, "F 2p": 36, "the rest": 1}, "shares_within_0.3_eV_of_the_conduction_band_bottom_percent": {"Ni 3d": 87, "F 2p": 10, "the rest": 3}, "shares_of_the_highest_filled_state_percent": {"F 2p": 61, "Ni 3d": 38, "the rest": 1}, "shares_of_the_lowest_empty_state_percent": {"Ni 3d": 88, "F 2p": 9, "the rest": 4}, "other_spins_edge_below_the_valence_band_top_eV": 0.11, "other_spins_edge_above_the_conduction_band_bottom_eV": 0.1, "top_and_bottom_have_opposite_spins": true}, "structure": {"cell": {"a": 9.131, "c": 11.009}, "sites": [["Na", "6a", 0, 0, 0.25], ["Na", "18e", 0.3607, 0, 0.25], ["Ni", "6b", 0, 0, 0], ["F", "36f", 0.0326, 0.1912, 0.3943]], "relaxed_in": "r²SCAN+U (U = 2.4 eV on Ni)", "starting_structure": "a calculated one from the Alexandria database"}, "ground_state": {"method": "r²SCAN+U", "program": "our DFT code", "energy_above_hull_meV_per_atom": 36, "magnetic_order": "ferromagnetic", "kind_of_order_is_decided_in_this_method": false}, "notes_on_the_results": {"notes": ["The remaining notes are on the crystal's structure and ground state.", "The magnetic order is undecided, since the lowest states are too close to rank with confidence.", "The gap depends on the order: in r²SCAN+U and on the same k-points, another state, with opposed spins and no net moment, has a gap that is 0.09 eV wider."]}, "run_times": {"this_property": ["Our DFT code, r²SCAN+U single point with density of states (22 atoms, 4×4×4 k-mesh, 9×9×9 k-mesh for the density of states, spin-polarised): 75 s on 16 vCPUs (Intel Xeon)."]}}